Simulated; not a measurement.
{"formula": "Rb3AgSe4", "space_group": "Immm", "property": "band gap", "method": {"name": "HSE06, without phonons or spin–orbit coupling, but for the values that name the coupling", "program": "dft", "known_error": "In our tests on 80 compounds of Cu or Ag, HSE06 missed the measured gap by 0.35 eV on average, and was usually too narrow."}, "notes": ["The change that spin–orbit coupling makes to the gap is from HSE06 made self-consistent with it.", "Coordinates of k are in the reciprocal axes of the conventional cell."], "structure": {"cell": {"a": 5.243, "b": 5.808, "c": 17.759}, "sites": [["Rb", "2a", 0, 0, 0], ["Rb", "4j", 0.5, 0, 0.3019], ["Ag", "2c", 0.5, 0.5, 0], ["Se", "8l", 0, 0.2899, 0.3814]], "relaxed_in": "r²SCAN+rVV10", "starting_structure": "a calculated one from the Alexandria database"}, "values": {"band_gap_eV": 0.37, "gap_type": "indirect", "valence_top_at": "zone-boundary point k = (0, 0, 1)", "conduction_bottom_at": "zone-boundary point k = (0, 0.5, 0.5)", "least_direct_gap_eV": 1.53, "least_direct_gap_at": "zone-boundary point k = (0, 0.5, 0.5)", "band_gap_with_spin_orbit_eV": 0.36, "least_direct_gap_with_spin_orbit_eV": 1.52}, "ground_state": {"method": "r²SCAN+rVV10", "program": "dft", "energy_above_hull_meV_per_atom": 87, "band_gap_eV": 0.0, "magnetic_order": "none"}, "run_times": {"this_property": ["HSE06 single point with band energies, 3 runs (8 atoms): from 11 s (15 k-points, bands at 6 k-points) to 30 s (64 k-points, bands at 4 k-points) on 16 vCPUs (Intel Xeon), summing to 60 s.", "HSE06 single point, 3 runs (8 atoms): from 17 s (15 k-points) to 33 s (64 k-points) on 16 vCPUs (Intel Xeon), summing to 82 s.", "r²SCAN+SOC single point with band energies (8 atoms, 144 k-points, with a search for the band edges over many further k-points): 26 s on 16 vCPUs (Intel Xeon).", "HSE06+SOC single point with band energies (8 atoms, 40 k-points, bands at 1 k-point): 83 s on 32 vCPUs (Intel Xeon).", "r²SCAN single point, 2 runs (8 atoms): 12 s (36 k-points) and 29 s (392 k-points) on 4 vCPUs (Intel Xeon).", "r²SCAN single point with band energies (8 atoms, 200 k-points, bands at 157 k-points): 16 s on 16 vCPUs (Intel Xeon).", "Together these used 96 vCPU-minutes."]}}